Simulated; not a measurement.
{"formula": "Sn3Ge", "space_group": "P-4m2", "property": "dilute substitutional solute", "of": {"solute": "B", "on_the_site_of": "Ge"}, "method": {"name": "r²SCAN supercell, relaxed in a fixed cell and corrected for its strain", "program": "dft", "known_error": "In pure non-magnetic metals, plain r²SCAN missed 22 measured heats of solution by 0.13 eV on average and up to 0.5, 32 changes of volume by 0.6 Å³ and up to 3.8, with transition metals' the worst, and 18 bindings with a vacancy by 0.07 eV and up to 0.2, and all three heats at saturation were 0.3 to 0.7 eV too high; no compound was checked."}, "notes": ["One atom of B took the place of one of Ge in a supercell of 48 atoms that repeats every 11.9 Å, and the atoms were relaxed in the fixed cell.", "No site between the atoms was calculated, and B usually prefers one in a metal. Each relaxation kept its starting symmetry, so a lower form with less would have been missed. Zero-point motion and the entropy of vibrations are left out.", "The values leave out spin–orbit coupling.", "The remaining notes are on the crystal's structure and ground state.", "r²SCAN puts grey tin, the reference for Sn, about 0.1 eV per atom too far below white tin, the metal (against the real difference in Mehl et al., arXiv:2010.07168). So a metal's formation energy can be about 0.1 eV too high for each Sn atom, as our fit to measured intermetallics also finds, with a wide scatter. That changes its energy above the hull only where elemental Sn is a competing phase."], "caution": "Some of these results are doubtful; see the notes after them.", "structure": {"cell": {"a": 4.486, "c": 6.37}, "sites": [["Sn", "1a", 0, 0, 0], ["Sn", "2g", 0, 0.5, 0.266], ["Ge", "1c", 0.5, 0.5, 0.5]], "relaxed_in": "r²SCAN", "starting_structure": "an ordered model of a disordered alloy, made by putting other elements into a structure from the Materials Project or the Crystallography Open Database and relaxing it with the learned potential PET-OMat"}, "values": {"replaces": "Ge", "heat_of_solution_from_its_element_eV": 1.48, "chemical_potential_of_the_replaced_atom_for_that_heat_from_its_element_eV": 0.0, "heat_of_solution_at_saturation_eV": 1.5, "change_of_volume_Å3_per_solute_atom": -29.4}, "ground_state": {"method": "r²SCAN", "program": "dft", "energy_above_hull_meV_per_atom": 40, "magnetic_order": "none"}, "notes_on_the_results": {"notes": ["Its heat of solution on Ge is 1.48 eV, counted from α-rhombohedral B (space group R-3m). That is for the growth of the host that favours the solute most, with a chemical potential, counted from the element at 0 K, of 0.00 eV for Ge, in equilibrium with elemental Sn. At saturation the heat on Ge is 1.50 eV, with chemical potentials, counted from the elements at 0 K, of −0.02 eV for B and 0.00 eV for Ge, in equilibrium with elemental Sn and solid GeB₃ (structure by analogy). That heat depends on how stable solid GeB₃ really is, for which only a predicted structure was used. The higher that is, the less dissolves there. The other elements' sites weren't calculated, and may be cheaper. The host lies 40 meV per atom above its competing phases, which set the chemical potentials. Its own atoms' are on average that much higher, and one element's may be several times that, which would shift the heats.", "Relaxing moves the nearest atoms: 4 Sn by 0.33 Å inwards on average. By the cell's stress and the host's bulk modulus, each atom of B would shrink the crystal by 29.4 Å³, or 92% of a mean atom's volume. For the fixed cell's strain, 0.05 eV has been taken off its energy there. For so large a misfit, larger cells changed the heats by up to 0.2 eV in our tests. No moment was put on the solute."]}, "run_times": {"this_property": ["Choice of a supercell: 3 s on 16 vCPUs (Intel Xeon).", "r²SCAN single point, 4 runs: from 22 s (4 atoms, 1,152 k-points) to 3.6 min (48 atoms, 96 k-points) on 16 vCPUs (AMD EPYC), summing to 4.8 min.", "r²SCAN relaxation in a fixed cell, 2 runs (48 atoms, 12 k-points): 49 s (4 steps) and 67 s (6 steps) on 16 vCPUs (AMD EPYC).", "Together these used 1.8 vCPU-hours.", "Its runs, timed or not, include those on the perfect crystal, but not any shared ones behind its elements' energies and its competing phases."]}}